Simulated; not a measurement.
{"series": "the passivants of one O vacancy (at O122, a vacancy of O) in a stack of amorphous Al₂O₃ on amorphous In₃GaZn₂O₈, by the passivant", "what_changes": "the passivant", "about": "These values are gathered from the members' own records, and the series may have further members that aren't given here. A pair of members is compared in the methods that have both. The methods disagree on it if two put it in opposite orders, each by more than any stated margin, and it's otherwise too close to tell if one is within that margin. Signs are counted likewise. A percentage is null where the mean size is within the margin. Agreement between methods doesn't show that they're right.", "quantities": [{"quantity": "the binding energy against the free atoms or radicals, in eV, with the Fermi level at mid-gap in amorphous In₃GaZn₂O₈", "methods_and_checks": ["Plane-wave PAW DFT, with waves that fade out about a cutoff of 510 eV and end at 561, the one k-point (¼, ¼, ¼) and 0.01 eV of Gaussian smearing. The meta-GGA r²SCAN and the screened hybrid HSE06 each relaxed all the atoms, at a fixed lattice. The learned potential PET-MAD proposed the forms. Each defect is in its lowest held charge, and a group such as OH is whole unless a note says otherwise. A layer's band edges are calculated apart, in the same functional on a k-mesh, and lined up by the potential at its inner atoms. They are the bulk material's, and lack a thin layer's confinement, though a monolayer's are those of the lone sheet. A crystal's have r²SCAN's shift from spin–orbit coupling, which nothing else has, and a glass's lie in the tails of its bands. Against 10 measured activation energies of H₂'s reaction with dangling bonds and of the H's loss, with zero-point terms, HSE06 was 0.35 eV off on average (16% of their size). That missed our marks, but beat predicting no change between like cases. The others' mean misses were: HISS 0.36 eV (17%), r²SCAN 0.39 eV (18%). At the Si and Ge of a channel, its barriers counted from H₂ in the gas were on average 0.33 eV too low (21%), and its energies to free an H atom 0.48 eV too high (18%). Some of the measured barriers count from H₂ dissolved in the oxide, which could move that first error by 0.1 eV (6%) either way. Those are all in Si, SiGe, SiC or SiO₂, and no other material's, passivant's or step's energy was checked. r²SCAN's anharmonic X–H stretches were on average 2.6% from 12 measured ones, some of them on free surfaces. That failed our check, as it did no better between like cases than predicting no change. Against 10 measured levels of dangling bonds at Si and SiC under SiO₂, HSE06 was 0.58 eV off on average (28% of the gap). That failed our check, as it did no better between like cases than predicting no change. On Si its +1/0 levels were on average 0.31 eV too low (28%), and its 0/−1 levels 0.13 eV too high (12%). On SiC those of a C adatom over a second-layer C, which may not be the measured centre, were 2.01 eV too high (62%). Against 46 measured levels of main-group defects in bulk crystals, placed in the middle of such stacks' channels, HSE06 gave a value for 43, and was 0.13 eV off on average (7% of the gap). That missed our marks, but beat predicting no change between like cases. Against 24 measured levels of transition metals placed likewise, HSE06 was 0.18 eV off on average (13% of the gap). That passed our check. Against 9 measured levels in insulators, which are less surely assigned, HSE06 gave a value for 7, and was 0.54 eV off on average (8% of the insulator's calculated gap), mostly too low. That missed our marks, but beat predicting no change between like cases. Against 36 measured valence offsets at insulators, HSE06 was 0.73 eV off on average (36% of their size), mostly too low. That missed our marks, but beat predicting no change between like cases. HSE06's isotropic hyperfine couplings were a median of 22% from 9 measured ones. That missed our marks, but beat predicting no change between like cases."], "members": [{"member": "F", "note": "At mid-gap HSE06 has the charge +2 when bare, and +1 with the passivant. Bare: In r²SCAN charge +2 lies 1.57 eV lower, by its relaxation alone, once the defect has moved to a site nearby, which isn't counted here.", "HSE06": 4.48, "HISS": 4.59, "r²SCAN": 5.14}, {"member": "H", "note": "At mid-gap HSE06 has the charge +2 when bare, and +3 with the passivant. In HSE06's charge +3 the passivant has left the vacancy's neighbours, and bonds only to O199. The vacancy has itself moved or spread, so that charge's energies and levels include a rearrangement. In HSE06's charge +2 the passivant has left the vacancy's neighbours, and bonds only to O205. That charge's energies and levels are those of the open vacancy with the passivant beside it. In HSE06's charge +1 the passivated vacancy has moved or spread, by the test that the bare one has. Such a charge's energies and levels include that rearrangement. This site's other passivants may count from the higher form, so their energies needn't compare with these. Bare: In HSE06's charge +2 the form given has rebonded, so that the defect left the site at which it was made, or spread into the glass. A level to a charge that stayed includes that rearrangement, which needn't be undone when the carrier returns. Bare: In r²SCAN charge +2 lies 0.25 eV lower, by its relaxation alone, once the defect has moved in another way, which isn't counted here. With the passivant: In HSE06 these atoms have left their sites in the clean stack, by up to 2.4 Å: in charge +3, O216; in charge +1, H271 and O199. The energies and levels of such a charge include that rearrangement. With the passivant: In charge +1 the atoms ended in different forms in HSE06 and r²SCAN, so part of their difference is one of structure.", "HSE06": 4.06, "HISS": 4.2, "r²SCAN": 3.68}], "agreement": {"margin": 0.05, "all methods": {"on_each_member's_sign": {"agree": 2, "disagree": 0}, "on_each_pair's_order": {"agree": 1, "disagree": 0}}, "HISS against HSE06": {"on_each_member's_sign": {"agree": 2, "disagree": 0}, "on_each_pair's_order": {"agree": 1, "disagree": 0}, "mean_difference": 0.125, "mean_absolute_difference_as_percent_of_the_mean_size": 2.9, "mean_absolute_difference_in_changes_between_members_as_percent_of_their_mean_size": 7.1}, "r²SCAN against HSE06": {"on_each_member's_sign": {"agree": 2, "disagree": 0}, "on_each_pair's_order": {"agree": 1, "disagree": 0}, "mean_difference": 0.14, "mean_absolute_difference_as_percent_of_the_mean_size": 12.2, "mean_absolute_difference_in_changes_between_members_as_percent_of_their_mean_size": 247.6}}}, {"quantity": "the energy that passivation takes up, in eV, with atoms exchanged with their elements and the Fermi level at mid-gap in amorphous In₃GaZn₂O₈", "methods_and_checks": ["Plane-wave PAW DFT, with waves that fade out about a cutoff of 510 eV and end at 561, the one k-point (¼, ¼, ¼) and 0.01 eV of Gaussian smearing. The meta-GGA r²SCAN and the screened hybrid HSE06 each relaxed all the atoms, at a fixed lattice. The learned potential PET-MAD proposed the forms. Each defect is in its lowest held charge, and a group such as OH is whole unless a note says otherwise. A layer's band edges are calculated apart, in the same functional on a k-mesh, and lined up by the potential at its inner atoms. They are the bulk material's, and lack a thin layer's confinement, though a monolayer's are those of the lone sheet. A crystal's have r²SCAN's shift from spin–orbit coupling, which nothing else has, and a glass's lie in the tails of its bands. Against 10 measured activation energies of H₂'s reaction with dangling bonds and of the H's loss, with zero-point terms, HSE06 was 0.35 eV off on average (16% of their size). That missed our marks, but beat predicting no change between like cases. The others' mean misses were: HISS 0.36 eV (17%), r²SCAN 0.39 eV (18%). At the Si and Ge of a channel, its barriers counted from H₂ in the gas were on average 0.33 eV too low (21%), and its energies to free an H atom 0.48 eV too high (18%). Some of the measured barriers count from H₂ dissolved in the oxide, which could move that first error by 0.1 eV (6%) either way. Those are all in Si, SiGe, SiC or SiO₂, and no other material's, passivant's or step's energy was checked. r²SCAN's anharmonic X–H stretches were on average 2.6% from 12 measured ones, some of them on free surfaces. That failed our check, as it did no better between like cases than predicting no change. Against 10 measured levels of dangling bonds at Si and SiC under SiO₂, HSE06 was 0.58 eV off on average (28% of the gap). That failed our check, as it did no better between like cases than predicting no change. On Si its +1/0 levels were on average 0.31 eV too low (28%), and its 0/−1 levels 0.13 eV too high (12%). On SiC those of a C adatom over a second-layer C, which may not be the measured centre, were 2.01 eV too high (62%). Against 46 measured levels of main-group defects in bulk crystals, placed in the middle of such stacks' channels, HSE06 gave a value for 43, and was 0.13 eV off on average (7% of the gap). That missed our marks, but beat predicting no change between like cases. Against 24 measured levels of transition metals placed likewise, HSE06 was 0.18 eV off on average (13% of the gap). That passed our check. Against 9 measured levels in insulators, which are less surely assigned, HSE06 gave a value for 7, and was 0.54 eV off on average (8% of the insulator's calculated gap), mostly too low. That missed our marks, but beat predicting no change between like cases. Against 36 measured valence offsets at insulators, HSE06 was 0.73 eV off on average (36% of their size), mostly too low. That missed our marks, but beat predicting no change between like cases. HSE06's isotropic hyperfine couplings were a median of 22% from 9 measured ones. That missed our marks, but beat predicting no change between like cases."], "members": [{"member": "F", "note": "At mid-gap HSE06 has the charge +2 when bare, and +1 with the passivant. Bare: In r²SCAN charge +2 lies 1.57 eV lower, by its relaxation alone, once the defect has moved to a site nearby, which isn't counted here.", "HSE06": -3.71, "HISS": -3.94, "r²SCAN": -4.29}, {"member": "H", "note": "At mid-gap HSE06 has the charge +2 when bare, and +3 with the passivant. In HSE06's charge +3 the passivant has left the vacancy's neighbours, and bonds only to O199. The vacancy has itself moved or spread, so that charge's energies and levels include a rearrangement. In HSE06's charge +2 the passivant has left the vacancy's neighbours, and bonds only to O205. That charge's energies and levels are those of the open vacancy with the passivant beside it. In HSE06's charge +1 the passivated vacancy has moved or spread, by the test that the bare one has. Such a charge's energies and levels include that rearrangement. This site's other passivants may count from the higher form, so their energies needn't compare with these. Bare: In HSE06's charge +2 the form given has rebonded, so that the defect left the site at which it was made, or spread into the glass. A level to a charge that stayed includes that rearrangement, which needn't be undone when the carrier returns. Bare: In r²SCAN charge +2 lies 0.25 eV lower, by its relaxation alone, once the defect has moved in another way, which isn't counted here. With the passivant: In HSE06 these atoms have left their sites in the clean stack, by up to 2.4 Å: in charge +3, O216; in charge +1, H271 and O199. The energies and levels of such a charge include that rearrangement. With the passivant: In charge +1 the atoms ended in different forms in HSE06 and r²SCAN, so part of their difference is one of structure.", "HSE06": -1.79, "HISS": -1.94, "r²SCAN": -1.34}], "agreement": {"margin": 0.05, "all methods": {"on_each_member's_sign": {"agree": 2, "disagree": 0}, "on_each_pair's_order": {"agree": 1, "disagree": 0}}, "HISS against HSE06": {"on_each_member's_sign": {"agree": 2, "disagree": 0}, "on_each_pair's_order": {"agree": 1, "disagree": 0}, "mean_difference": -0.19, "mean_absolute_difference_as_percent_of_the_mean_size": 6.9, "mean_absolute_difference_in_changes_between_members_as_percent_of_their_mean_size": 4.2}, "r²SCAN against HSE06": {"on_each_member's_sign": {"agree": 2, "disagree": 0}, "on_each_pair's_order": {"agree": 1, "disagree": 0}, "mean_difference": -0.065, "mean_absolute_difference_as_percent_of_the_mean_size": 18.7, "mean_absolute_difference_in_changes_between_members_as_percent_of_their_mean_size": 53.6}}}]}